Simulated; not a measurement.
{"formula": "Cu14AlSi", "space_group": "Amm2", "property": "optical response and colour of a metal", "method": {"name": "r²SCAN", "program": "dft", "known_error": "In our tests on 21 metals, its reflectance near 633 nm missed the measured one by 4 percentage points in the median, but by 19 to 28 in copper, TiN and AuAl₂, and in an earlier test by 38 in VN."}, "notes": ["The spectrum is that of independent particles, without local fields or spin–orbit coupling. The free electrons' damping isn't calculated, but taken as 0.1 eV. The transitions between bands are smeared by 0.1 eV, and their lifetimes, which would smooth peaks and dips, are left out.", "A reflectance is a flat surface's at normal incidence, and the colour is that of its mirror reflection in daylight. They and ε are means over polarisations. The film is free-standing and has that mean ε, and the sunlight is AM1.5G. The sphere is far smaller than the wavelength, and a value for a range is a mean over photon energy.", "r²SCAN puts the filled d bands of Cu too high, so any transitions from them begin too low, in a true metal by some tenths of an eV.", "The lowest plasmon is taken as the first energy at which ε₁ rises through zero with an ε₂ under 2, or under 5 if that zero is sharp. The strongest peak of energy loss can lie far higher. Over 8 eV ε₁ often grazes zero, so the plasmon can be many eV wide, and another zero could have counted. Its energy hasn't been tested against measurement."], "structure": {"cell": {"a": 8.262, "b": 5.185, "c": 8.716}, "sites": [["Cu", "2a", 0, 0, 0], ["Cu", "2a", 0, 0, 0.4996], ["Cu", "4c", 0.2454, 0, 0.6716], ["Cu", "4c", 0.2507, 0, 0.1716], ["Cu", "4d", 0, 0.2485, 0.2501], ["Cu", "4e", 0.5, 0.2481, 0.5931], ["Cu", "8f", 0.25, 0.2487, 0.4211], ["Al", "2b", 0.5, 0, 0.8427], ["Si", "2b", 0.5, 0, 0.3441]], "relaxed_in": "r²SCAN", "starting_structure": "a calculated one from the Alexandria database"}, "values": {"unscreened_plasma_energy_of_free_electrons_eV": 6.24, "least_unscreened_plasma_energy_over_polarisations_eV": 5.85, "polarisation_of_plasmon_and_onset": "along a", "lowest_plasmon_eV": 12.37, "interband_onset_eV": null, "reflectance_percent": {"450 nm": 62, "550 nm": 73, "633 nm": 76, "650 nm": 77}, "permittivity_at_633_nm": {"ε1": -18, "ε2": 14}, "interband_ε2": {"0.5 eV": 94, "0.75 eV": 42, "1 eV": 39, "1.25 eV": 33, "1.5 eV": 23, "2 eV": 13, "3 eV": 7.4, "5 eV": 6.6}, "plasmonic_quality_−ε1/ε2_at_633_nm": 1.3, "colour_CIELAB": {"L*": 88, "a*": -1, "b*": 9, "C*": 9}, "sunlight_absorbed_by_an_opaque_piece_percent": 24, "daylight_through_a_10_nm_film_percent": 30, "width_of_hyperbolic_range_eV": 0.0, "absorption_of_a_small_sphere_in_water_um2_per_um3": {"400 to 700 nm": 21, "700 to 1350 nm": 2.6}, "mean_interband_ε2_from_800_to_2500_nm": 40}, "ground_state": {"method": "r²SCAN", "program": "dft", "energy_above_hull_meV_per_atom": 37, "magnetic_order": "none"}, "notes_on_the_results": {"notes": ["The free electrons' plasma energy is 6.24 eV (6.7 along a, 6.1 along b and 5.9 along c). The plasmon is given for light polarised along a, where the crystal conducts best. With the transitions between bands, the lowest plasmon lies at 12.37 eV, where that polarisation's ε₁ rises through zero and ε₂, with the free electrons' part, is 1.7.", "Up to 8 eV, the mean ε₂ of the transitions between bands has a local peak of 6.9 at 5.2 eV. For light polarised along a, the ε₂ of the transitions between bands is already over 1 at 0.3 eV, the lowest energy that is looked at, so no onset is given. A clear window, in which it stays under 1 just above the plasmon, is looked for only where the plasmon lies under 5 eV.", "At 633 nm, depending on the polarisation, it reflects 71% along a, 79% along b and 79% along c, a contrast of 8 points.", "The absorption of a small sphere of it in water has no strong, clear peak between 0.5 and 5 eV, but rises to 67 μm² per μm³ by 5 eV. The sphere's plasmon needs ε₁ near −3.5 and a small ε₂."]}, "run_times": {"this_property": ["r²SCAN single point with independent-particle optics (16 atoms, 336 k-points, 168-point k-mesh for the optics, 200 bands, k·p interpolation between the k-points): 5.1 min on 4 vCPUs (Intel Xeon)."]}}